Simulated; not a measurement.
{"formula": "AgAsSe3F6", "space_group": "C2/m", "property": "Seebeck coefficient against doping and temperature", "of": {"carriers": "holes"}, "method": {"name": "Boltzmann equation at a constant relaxation time, on HSE06's bands with spin–orbit coupling, as our own script fitted them to its levels and r²SCAN's", "program": "The DFT code and BoltzTraP2 26.3.1", "known_error": "In our only tests with gaps over 1 eV in r²SCAN, on three oxides and TiCoSb, whose gaps reach 2.2 eV, it fell short of all 14 measured coefficients, typically by a third."}, "notes": ["BoltzTraP2 interpolated the bands from 146 k-points that symmetry leaves distinct, and misses further points near the edges by about 1 meV.", "Each mass is that of one parabolic band with as many holes and the same conductivity or Seebeck coefficient.", "The values without an axis are for grains of all orientations side by side. In so low a symmetry the axes are the conductivity's principal ones, which are found anew at each doping and temperature.", "While one sign of carrier conducts, the coefficient depends on how the relaxation time changes with energy, and not on its length. The second set of values has scattering in proportion to the density of states, which in doped crystals missed measurements by more, nearly always falling short, and sometimes had the wrong sign.", "Doping only moves the Fermi level in the static crystal's bands, which is crude at 10²¹ per cm³. Phonon drag and polarons are left out, and whether the crystal can be so doped or so heated isn't calculated.", "The remaining notes are on the crystal's structure and ground state.", "r²SCAN+rVV10 puts Cu's and Ag's filled d levels too high, so such a compound's gap is typically 1 to 2 eV too narrow, and can close."], "caution": "Some of these results are doubtful; see the notes after them.", "values": {"net_doping_per_cm3": [1e+18, 1e+19, 1e+20, 1e+21], "seebeck_coefficient_microvolt_per_K": {"300 K": [664, 466, 272, 88], "600 K": [730, 532, 334, 140], "900 K": [771, 572, 374, 181]}, "seebeck_coefficient_with_scattering_by_density_of_states_microvolt_per_K": {"300 K": [614, 417, 230, 102], "600 K": [720, 522, 326, 142], "900 K": [765, 566, 369, 176]}, "seebeck_coefficient_by_axis_microvolt_per_K": {"best conducting": {"300 K": [679, 481, 286, 96], "600 K": [732, 533, 335, 132], "900 K": [755, 557, 358, 156]}, "second": {"300 K": [616, 417, 220, 21], "600 K": [665, 467, 268, 274], "900 K": [906, 708, 512, 322]}, "third": {"300 K": [616, 418, 223, 60], "600 K": [791, 593, 402, 62], "900 K": [694, 495, 296, 93]}}, "conductivity_over_relaxation_time_1e18_per_ohm_m_s": {"300 K": [0.0063, 0.063, 0.61, 4.8], "600 K": [0.005, 0.049, 0.49, 4.3], "900 K": [0.0045, 0.045, 0.44, 4.2]}, "conductivity_over_relaxation_time_by_axis_1e18_per_ohm_m_s": {"best conducting": {"300 K": [0.015, 0.14, 1.4, 13], "600 K": [0.012, 0.12, 1.2, 11], "900 K": [0.011, 0.11, 1.1, 9.8]}, "second": {"300 K": [0.0028, 0.028, 0.25, 1.2], "600 K": [0.0014, 0.014, 0.13, 1.1], "900 K": [0.0017, 0.017, 0.18, 2.1]}, "third": {"300 K": [0.0016, 0.016, 0.15, 0.72], "600 K": [0.0012, 0.012, 0.11, 0.79], "900 K": [0.00089, 0.0089, 0.086, 0.59]}}, "fermi_level_below_the_valence_band_top_eV": {"300 K": [-0.14, -0.08, -0.02, 0.07], "600 K": [-0.33, -0.21, -0.09, 0.06], "900 K": [-0.54, -0.36, -0.18, 0.03]}, "conductivity_mass_in_electron_masses": {"300 K": [4.5, 4.5, 4.6, 5.8], "600 K": [5.7, 5.7, 5.8, 6.5], "900 K": [6.3, 6.3, 6.4, 6.8]}, "seebeck_mass_in_electron_masses": {"300 K": [3.8, 3.8, 3.8, 3.1], "600 K": [3.1, 3.1, 3.1, 2.8], "900 K": [2.9, 2.9, 2.8, 2.7]}, "highest_power_factor_over_relaxation_time_1e10_W_per_m_K2_s": {"300 K": 5.7, "600 K": 9.0, "900 K": 14}, "doping_at_that_power_factor_per_cm3": {"300 K": 3e+20, "600 K": 6e+20, "900 K": 1e+21}, "seebeck_coefficient_at_that_power_factor_microvolt_per_K": {"300 K": 175, "600 K": 181, "900 K": 181}, "gap_of_these_bands_eV": 2.71}, "structure": {"cell": {"a": 9.196, "b": 15.287, "c": 5.228, "beta": 92.59}, "sites": [["Ag", "2a", 0, 0, 0], ["Ag", "2d", 0, 0.5, 0.5], ["As", "4g", 0, 0.3244, 0], ["Se", "4i", 0.2249, 0, 0.6195], ["Se", "8j", 0.1099, 0.1184, 0.3949], ["F", "8j", 0.099, 0.3278, 0.2906], ["F", "8j", 0.1123, 0.2445, 0.8837], ["F", "8j", 0.1148, 0.4066, 0.887]], "relaxed_in": "r²SCAN+rVV10", "starting_structure": "a measured one from the Crystallography Open Database"}, "ground_state": {"method": "r²SCAN+rVV10", "program": "dft", "energy_above_hull_meV_per_atom": 0, "magnetic_order": "none"}, "notes_on_the_results": {"notes": ["The bands are r²SCAN's, corrected by a fit to HSE06's own levels at 36 k-points. Near the edges the fit misses a point that is left out of it by about 3 meV, on average.", "The bands have a gap of 2.71 eV, against a gap of 1.89 eV in r²SCAN with spin–orbit coupling.", "Within 0.3 eV of their top, the valence bands have maxima at the zone-boundary point k = (0, 1, 0) (one valley) and at Γ (one valley, 0.21 eV lower). Here k is in the reciprocal axes of the conventional cell. Valleys with a barrier of under 15 meV between them count as one.", "The highest power factor is sought among the dopings of 10¹⁷ to 10²¹ per cm³ that give the coefficient the carriers' own sign, and leave the Fermi level within 0.5 eV of the gap. At 900 K it is still rising at one of those limits."]}, "run_times": {"this_property": ["r²SCAN single point (22 atoms, 36 k-points): 12 s on 4 vCPUs (AMD EPYC).", "r²SCAN single point (22 atoms, 120 k-points): 12 s on 16 vCPUs (AMD EPYC).", "r²SCAN single point with band energies (22 atoms, 36 k-points, bands at 64 k-points): 11 s on 16 vCPUs (AMD EPYC).", "r²SCAN single point with band energies, 2 runs (22 atoms, 36 k-points): 15 s (bands at 6 k-points) and 15 s (bands at 10 k-points) on 4 vCPUs (AMD EPYC).", "r²SCAN+SOC single point with band energies, 5 runs (22 atoms, 36 k-points): from 23 s (bands at 6 k-points) to 51 s (bands at 45 k-points) on 16 vCPUs (AMD EPYC), summing to 3.4 min.", "Gaussian-process model of a hybrid's correction to the bands, 3 runs: 1 to 2 s each on 4 vCPUs (AMD EPYC), summing to 5 s.", "HSE06+SOC single point with band energies, 5 runs (22 atoms, 12 k-points, bands at 6 k-points, light settings): 86 s to 1.7 min each on 32 vCPUs (AMD EPYC), summing to 7.5 min.", "BoltzTraP2, band interpolation and Boltzmann transport (22 atoms, 11 bands, 146 irreducible k-points): 3 s on 4 vCPUs (AMD EPYC).", "BoltzTraP2, band interpolation and search for valleys (22 atoms, 11 bands, 146 irreducible k-points): 3 s on 4 vCPUs (AMD EPYC).", "Together these used 5.1 vCPU-hours."]}}